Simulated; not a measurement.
{"formula": "Hf4Ti2In3", "space_group": "C2/m", "property": "relaxed structure and formation energy", "method": {"name": "r²SCAN", "program": "dft", "known_error": "On alloys and other crystals with few anions or none in our tests, it missed measured formation enthalpies by 0.05 eV per atom and volumes by 1.5% on average. Its competing phases and elements may have used any of our builds. Put on one zero, their energies agreed within 0.13 meV per atom in nine of ten, but about one magnetic run in fifty ended in another state."}, "notes": ["A learned potential took the relaxation's first steps, and DFT finished it. No distortion of lower symmetry was looked for, except any that an order of spins or orbitals brings, so the crystal may be unstable against one.", "The values with spin–orbit coupling rest on a further run, with no atom moved and the spins started along c. All the others leave it out.", "The hull is built from a list of measured and predicted phases of these elements, in the same method. Most of those were relaxed by a learned potential and then loosely by DFT, which in a few left the potential's cell as it was.", "In our tests the cohesive energies of 22 transition metals missed by 0.4 eV per atom on average, and a compound carries its elements' errors in proportion.", "The states at the Fermi level are averaged over about 0.1 eV.", "A label such as Hf1 counts that element's sites, in the structure's order.", "The formation energy is relative to hcp Hf, ω-Ti (lower in r²SCAN than its usual form) and tetragonal In.", "Our list of phases has no other structure of this formula, so none was compared."], "caution": "Some of these results are doubtful; see the notes after them.", "structure": {"cell": {"a": 13.883, "b": 4.072, "c": 6.983, "beta": 109.01}, "sites": [["Hf", "4i", 0.2237, 0, 0.3276], ["Hf", "4i", 0.4447, 0, 0.6678], ["Ti", "4i", 0.3314, 0, 1.0003], ["In", "2a", 0, 0, 0], ["In", "4i", 0.1178, 0, 0.6764]], "relaxed_in": "r²SCAN", "before_relaxation": {"source": "a calculated one from the Alexandria database", "space_group": "C2/m", "cell": {"a": 13.886, "b": 4.071, "c": 7.015, "beta": 108.71}, "sites": [["Hf", "4i", 0.2238, 0, 0.3282], ["Hf", "4i", 0.4438, 0, 0.6678], ["Ti", "4i", 0.3295, 0, 0.9991], ["In", "2a", 0, 0, 0], ["In", "4i", 0.1173, 0, 0.6771]]}}, "values": {"formation_energy_eV_per_atom": -0.189, "energy_above_hull_meV_per_atom": 34, "cohesive_energy_eV_per_atom": 4.86, "band_gap_eV": 0.0, "states_at_fermi_level_per_eV_per_atom": 0.75, "unenhanced_sommerfeld_coefficient_mJ_per_K2_per_mol_of_atoms": 1.77, "density_g_per_cm3": 10.27, "volume_Å3_per_atom": 20.73, "magnetic_order": "antiferromagnetic", "kind_of_order_is_decided_in_this_method": true, "net_moment_μB_per_formula_unit": 0.0, "formation_energy_with_spin_orbit_eV_per_atom": -0.192, "band_gap_with_spin_orbit_eV": 0.0, "states_at_fermi_level_with_spin_orbit_per_eV_per_atom": 0.76, "dimensions_of_bonding": 3, "is_polar": false, "nearest_neighbours_Å": {"Ti–In": 2.95, "Hf–Ti": 2.97, "Hf–In": 2.99}, "neighbours": {"Hf1": "3 Ti (2 at 2.97 and 1 at 3.11 Å), 4 In (2 at 3.00, 1 at 3.20 and 1 at 3.23 Å) and 5 Hf (2 at 3.05, 2 at 3.11 and 1 at 3.21 Å) [cuboctahedron]", "Hf2": "6 In (2 at 2.99, 2 at 3.05 and 2 at 3.14 Å), 4 Hf (2 at 3.11, 1 at 3.19 and 1 at 3.21 Å) and 2 Ti at 3.20 and 3.22 Å [cuboctahedron]", "Ti": "5 In (2 at 2.95, 1 at 3.09 and 2 at 3.10 Å), 5 Hf at 2.97 to 3.22 Å and 2 Ti at 3.04 Å [cuboctahedron]", "In1": "6 Hf (4 at 2.99 and 2 at 3.20 Å), 4 Ti at 3.10 Å and 2 In at 3.19 Å [cuboctahedron]", "In2": "3 Ti (2 at 2.95 and 1 at 3.09 Å), 7 Hf at 3.00 to 3.23 Å and 2 In at 3.19 and 3.39 Å [cuboctahedron]"}, "lowest_mixture_of_other_formulas": [{"formula": "Hf2In", "space_group": "I4/mmm", "share_of_atoms": 0.467, "formation_energy_eV_per_atom": -0.22, "structure_is_by_analogy": true}, {"formula": "Hf3Ti2In3", "space_group": "P6_3/mcm", "share_of_atoms": 0.356, "formation_energy_eV_per_atom": -0.24, "structure_is_by_analogy": true}, {"formula": "Ti3In", "space_group": "I4/mmm", "share_of_atoms": 0.178, "formation_energy_eV_per_atom": -0.197, "structure_is_from": "the Materials Project"}], "energy_above_that_mixture_meV_per_atom": 34}, "notes_on_the_results": {"notes": ["Only some starts reach its moments, and DFT often gives such a metal moments that the real one lacks, so this one's may not be real."]}, "run_times": {"relaxation_and_ground_state": ["The learned potential PET-MAD, first guess at the structure, which DFT may not use (9 atoms): 13 s on 4 vCPUs (AMD EPYC).", "r²SCAN single point, 7 runs (9 atoms): from 16 s (200 k-points, light settings) to 42 s (60 k-points, spin-polarised) on 4 vCPUs (AMD EPYC), summing to 2.9 min.", "r²SCAN single point, 16 runs: from 10 s (9 atoms, 200 k-points, spin-polarised, light settings) to 59 s (9 atoms, 525 k-points, spin-polarised) on 16 vCPUs (AMD EPYC), summing to 9.4 min.", "r²SCAN relaxation, 3 runs (9 atoms, 225 k-points, 6 steps): from 14 s to 58 s (spin-polarised) on 16 vCPUs (AMD EPYC), summing to 87 s.", "r²SCAN single point with band energies (9 atoms, 525 k-points, bands at 314 k-points, spin-polarised): 93 s on 16 vCPUs (AMD EPYC).", "r²SCAN single point with density of states (9 atoms, 135 k-points, 1,080-point k-mesh for the density of states, spin-polarised): 55 s on 16 vCPUs (AMD EPYC).", "r²SCAN+SOC single point with density of states (9 atoms, 135 k-points, 1,080-point k-mesh for the density of states): 3.1 min on 16 vCPUs (AMD EPYC).", "Together these used 4.6 vCPU-hours."]}}